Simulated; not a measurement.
{"formula": "Ag2Te2O7", "space_group": "Imma", "property": "surface energy and work function", "of": {"face": "(0 1 1)", "terminations": ["3 O, with O at 0.38 Å beneath it as cut", "O, with 2 O at 0.26 Å beneath it as cut"]}, "method": {"name": "r²SCAN on a slab", "program": "dft", "known_error": "In our r²SCAN tests, work functions were 0.2 eV too low on average and up to 0.7 (37 faces of 16 crystals), and five elements' mean surface energies within 21% of measurement; compounds' are untested."}, "notes": ["The surface stress is rough: in our test on one face of a metal, it went from 0.8 to 1.9 N/m with the mesh and the thickness.", "The slab's two sides differ, so its energy and stress are their means, and any pair of numbers is in the order of the terminations.", "The slab is bare and stoichiometric. A learned potential (PET-OMat) chose its cut and starting positions, from which r²SCAN relaxed it, with its middle held. A reconstruction may have been missed, and no other thickness was tried.", "The values leave out spin–orbit coupling.", "The remaining notes are on the crystal's structure and ground state.", "r²SCAN puts Cu's and Ag's filled d levels too high, so such a compound's gap is typically 0.8 to 1.5 eV too narrow, and can close."], "caution": "Some of these results are doubtful; see the notes after them.", "structure": {"cell": {"a": 7.299, "b": 10.229, "c": 7.578}, "sites": [["Ag", "4a", 0, 0, 0], ["Ag", "4c", 0.25, 0.25, 0.25], ["Te", "4b", 0, 0, 0.5], ["Te", "4d", 0.25, 0.25, 0.75], ["O", "4e", 0, 0.25, 0.8394], ["O", "8h", 0, 0.0837, 0.2826], ["O", "16j", 0.2023, 0.1205, 0.5731]], "relaxed_in": "r²SCAN", "starting_structure": "a calculated one from the Materials Project", "slab": {"atoms": 88, "thickness_A": 12.2, "surface_cell": {"a": 7.3, "b": 12.73, "gamma": 90.0}}}, "values": {"mean_surface_energy_J_per_m2": 0.94, "work_function_eV": [6.96, 6.03], "mean_tensile_surface_stress_averaged_over_directions_N_per_m": 2.2, "outer_atoms_move_out_from_slab_middle_A": [{"O": {"least": -0.77, "greatest": 0.04}}, {"O": -0.14}]}, "ground_state": {"method": "r²SCAN", "program": "dft", "energy_above_hull_meV_per_atom": 0, "magnetic_order": "none"}, "notes_on_the_results": {"notes": ["Relaxing doubles the face's cell.", "It moves O atoms by up to 1.1 Å, so the values are of a face that has rearranged, and may no longer end as it was cut.", "The cut breaks 6.5 Ag–O (2.31 to 2.81 Å) and 6.5 Te–O (1.86 to 1.92 Å) bonds per nm², besides 2.2 Ag–O (2.83 Å) contacts, for the two new faces together.", "Another cut of this face, which the learned potential puts about as low or lower, wasn't calculated to the end or failed a check.", "The remaining notes are on the crystal's structure and ground state.", "Spin–orbit coupling takes the ground state's density of states at the Fermi level from 0.09 to 0.04 per eV per atom."]}, "run_times": {"this_property": ["The learned potential PET-OMat, first guess at the structure, which DFT may not use (22 atoms): 9 s on 4 vCPUs (AMD EPYC).", "The learned potential PET-OMat, screening and relaxations of candidate slabs, 3 runs (at most 112 atoms): from 5.3 min (1 face) to 17 min (13 faces) on 16 vCPUs (AMD EPYC), summing to 31 min.", "r²SCAN relaxation in a fixed cell, 7 runs (cell with vacuum): from 1.8 min (44 atoms, 25 k-points, 7 steps) to 10 min (88 atoms, 15 k-points, 13 steps) on 16 vCPUs (Intel Xeon), summing to 41 min.", "r²SCAN single point, 13 runs: from 24 s (22 atoms, 704 k-points) to 10 min (88 atoms, 40 k-points, cell with vacuum) on 16 vCPUs, summing to 52 min.", "Together these used 33 vCPU-hours.", "These runs were for 7 cuts of its faces together."]}}